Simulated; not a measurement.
{"formula": "AcSb5O12", "space_group": "R-3m", "property": "band gap under pressure", "method": {"name": "r²SCAN, from cells of slightly less and more volume with the shape and atoms relaxed, at 0 K", "program": "dft", "known_error": "In our tests of r²SCAN on nine mostly stiff crystals without moments, the gap's dE/d ln V was on average 1.0 eV from the measured one and its dE/dP 7 meV per GPa, though a soft crystal's error per GPa can be many times that."}, "notes": ["The slopes leave out spin–orbit coupling, which can change them.", "The remaining notes are on the crystal's structure and ground state.", "The gap in r²SCAN is typically 20 to 30% too narrow, by our tests."], "caution": "Some of these results are doubtful; see the notes after them.", "structure": {"cell": {"a": 7.331, "c": 16.994}, "sites": [["Ac", "3a", 0, 0, 0], ["Sb", "6c", 0, 0, 0.3428], ["Sb", "9d", 0.5, 0, 0.5], ["O", "18h", 0.125, 0.875, 0.1357], ["O", "18h", 0.1313, 0.8687, 0.7193]], "relaxed_in": "r²SCAN", "starting_structure": "a guess, made by putting other elements into another crystal's structure, and relaxing or resizing it with learned potentials"}, "values": {"gap_slope_with_pressure_meV_per_GPa": null, "gap_slope_with_log_volume_eV": null, "least_direct_gap_slope_with_log_volume_eV": -4.91, "hydrostatic_bulk_modulus_GPa": 85.1}, "ground_state": {"method": "r²SCAN", "program": "dft", "energy_above_hull_meV_per_atom": 0, "band_gap_eV": 3.85, "band_gap_with_spin_orbit_eV": 3.84, "magnetic_order": "none"}, "notes_on_the_results": {"notes": ["With 2% less and more volume (steps of 0.02 in ln V), and the shape and atoms relaxed, the pressure changes by +1.78 and −1.63 GPa, which is a bulk modulus of 85.1 GPa. Each 1% of volume changes a by 0.21% and c by 0.57%.", "The r²SCAN gap changes by +84 meV when squeezed and by −102 meV when stretched. Those make no single slope, as the bottom of the conduction bands moves to another k-point when stretched. The squeezed side alone gives a dE/d ln V of −4.20 eV and the stretched side −5.08, and neither counts as a result.", "The least direct gap changes by +95 meV when squeezed and by −101 meV when stretched, so its dE/d ln V is −4.91 eV and its dE/dP is 57.7 meV per GPa."]}, "run_times": {"this_property": ["r²SCAN relaxation in a fixed cell, 5 runs (18 atoms, 175 k-points): from 10 s (1 step) to 61 s (2 steps) on 16 vCPUs, summing to 2.6 min.", "r²SCAN single point with band energies, 3 runs (18 atoms, 50 k-points, bands at 17 k-points): 11 to 25 s each on 4 vCPUs, summing to 58 s.", "Together these used 46 vCPU-minutes."]}}